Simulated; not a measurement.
{"formula": "Sc2ZrFe4Ge4", "space_group": "Immm", "property": "plasma frequency and Fermi velocity", "method": {"name": "r²SCAN", "program": "The DFT code and BoltzTraP2 26.3.1", "known_error": "In our tests on 28 metals, its plasma frequencies missed the measured ones by 13% in the median and were mostly too high, most of all in the magnets Fe and FeSn, at 1.7 and 2.6 times the measured."}, "notes": ["BoltzTraP2 interpolated the bands from 476 irreducible k-points. The sums over the Fermi surface are at 300 K, without spin–orbit coupling. The plasma frequency is Drude's, unscreened. All electrons are taken to have one mean free path λ, which isn't calculated. Correlations that make electrons heavier are left out.", "These are the figures of the magnetic order that is given, and can change much with that order.", "The remaining notes are on the crystal's structure and ground state.", "r²SCAN puts the magnetic metals Cr, Fe and Co too low in energy beside many of their compounds, so one that has been made can seem unstable, most of all where that element is among its competing phases.", "r²SCAN can give a metal moments that are too large, or that the real one lacks, and can choose the wrong order."], "caution": "The crystal's structure or ground state is in some doubt; see the notes after the results.", "values": {"plasma_frequency_eV": 1.46, "rms_fermi_velocity_1e5_m_per_s": 1.63, "resistivity_times_mean_free_path_1e-16_ohm_m2": 40.1, "lowest_plasma_frequency_eV": 1.13, "highest_plasma_frequency_eV": 1.72, "resistivity_times_mean_free_path_along_best_axis_1e-16_ohm_m2": 30.8, "resistivity_times_mean_free_path_along_worst_axis_1e-16_ohm_m2": 62.3}, "structure": {"cell": {"a": 3.983, "b": 6.697, "c": 12.986}, "sites": [["Sc", "4i", 0, 0, 0.376], ["Zr", "2b", 0, 0.5, 0.5], ["Fe", "8l", 0, 0.1803, 0.1754], ["Ge", "4g", 0, 0.303, 0], ["Ge", "4j", 0.5, 0, 0.2261]], "relaxed_in": "r²SCAN", "starting_structure": "a calculated one from the Open Quantum Materials Database"}, "ground_state": {"method": "r²SCAN", "program": "dft", "energy_above_hull_meV_per_atom": 42, "magnetic_order": "antiferromagnetic"}, "notes_on_the_results": {"notes": ["The plasma frequency is 1.72 eV along a, 1.48 along c and 1.13 along b, with a root mean square of 1.46. On their own k-mesh, these sums have 0.48 states per eV and atom at the Fermi level.", "The resistivity times λ is 30.8 × 10⁻¹⁶ Ω m² along a, 38.1 along c and 62.3 along b, with a harmonic mean of 40.1.", "The remaining notes are on the crystal's structure and ground state.", "In its magnetic order, a distortion shifts atoms by up to 0.02 Å, which is averaged out in the structure that is given."]}, "run_times": {"this_property": ["r²SCAN single point with band energies, 6 runs (22 atoms, 256 k-points, spin-polarised): from 79 s (bands at 68 k-points) to 3.1 min (bands at 320 k-points) on 16 vCPUs (AMD EPYC), summing to 14 min.", "BoltzTraP2, band interpolation and Boltzmann transport, 3 runs (22 atoms, 18 bands): from 4 s (68 irreducible k-points) to 5 s (476 irreducible k-points) on 4 vCPUs (Intel Xeon), summing to 14 s.", "Together these used 3.6 vCPU-hours."]}}